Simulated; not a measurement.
{"formula": "LaAuBi2", "space_group": "P4/nmm", "property": "optical response and colour of a metal", "method": {"name": "r²SCAN+rVV10", "program": "dft", "known_error": "In our tests on 21 metals, its reflectance near 633 nm missed the measured one by 4 percentage points in the median, but by 19 to 28 in copper, TiN and AuAl₂, and in an earlier test by 38 in VN."}, "notes": ["The spectrum is that of independent particles, without local fields or spin–orbit coupling. The free electrons' damping isn't calculated, but taken as 0.1 eV. The transitions between bands are smeared by 0.1 eV, and their lifetimes, which would smooth peaks and dips, are left out.", "A reflectance is a flat surface's at normal incidence, and the colour is that of its mirror reflection in daylight. They and ε are means over polarisations. The film is free-standing and has that mean ε, and the sunlight is AM1.5G. The sphere is far smaller than the wavelength, and a value for a range is a mean over photon energy.", "r²SCAN+rVV10 puts the filled d bands of Au too high, so any transitions from them begin too low, in a true metal by some tenths of an eV. r²SCAN+rVV10 misplaces the f levels of La, so the transitions from or to them are unreliable.", "The lowest plasmon is taken as the first energy at which ε₁ rises through zero with an ε₂ under 2, or under 5 if that zero is sharp. The strongest peak of energy loss can lie far higher. Over 8 eV ε₁ often grazes zero, so the plasmon can be many eV wide, and another zero could have counted. Its energy hasn't been tested against measurement."], "caution": "The crystal's structure or ground state is in some doubt; see the notes after the results.", "structure": {"origin_choice": 2, "cell": {"a": 4.671, "c": 10.134}, "sites": [["La", "2c", 0.25, 0.25, 0.2373], ["Au", "2a", 0.75, 0.25, 0], ["Bi", "2b", 0.75, 0.25, 0.5], ["Bi", "2c", 0.25, 0.25, 0.82]], "relaxed_in": "r²SCAN+rVV10", "starting_structure": "a calculated one from the Materials Project"}, "values": {"unscreened_plasma_energy_of_free_electrons_eV": 4.45, "least_unscreened_plasma_energy_over_polarisations_eV": 2.68, "polarisation_of_plasmon_and_onset": "across c", "lowest_plasmon_eV": 12.14, "interband_onset_eV": null, "reflectance_percent": {"450 nm": 58, "550 nm": 60, "633 nm": 61, "650 nm": 61}, "permittivity_at_633_nm": {"ε1": -3.5, "ε2": 26}, "interband_ε2": {"0.5 eV": 60, "0.75 eV": 30, "1 eV": 19, "1.25 eV": 20, "1.5 eV": 29, "2 eV": 25, "3 eV": 14, "5 eV": 6.5}, "plasmonic_quality_−ε1/ε2_at_633_nm": 0.14, "colour_CIELAB": {"L*": 82, "a*": 0, "b*": 2, "C*": 2}, "sunlight_absorbed_by_an_opaque_piece_percent": 39, "daylight_through_a_10_nm_film_percent": 20, "width_of_hyperbolic_range_eV": 0.0, "absorption_of_a_small_sphere_in_water_um2_per_um3": {"400 to 700 nm": 14, "700 to 1350 nm": 4.5}, "mean_interband_ε2_from_800_to_2500_nm": 28}, "ground_state": {"method": "r²SCAN+rVV10", "program": "dft", "energy_above_hull_meV_per_atom": 54, "magnetic_order": "none"}, "notes_on_the_results": {"notes": ["The free electrons' plasma energy is 4.45 eV (5.1 across c and 2.7 along c). The plasmon is given for light polarised across c, where the crystal conducts best. That polarisation's ε₁ first rises through zero at 1.30 eV, but with an ε₂ of 23 that is too damped to count as a plasmon. The lowest zero that is sharp, or has little loss, is the plasmon at 12.14 eV.", "Up to 8 eV, the mean ε₂ of the transitions between bands has a local peak of 29 at 1.7 eV. For light polarised across c, the ε₂ of the transitions between bands is already over 1 at 0.3 eV, the lowest energy that is looked at, so no onset is given. A clear window, in which it stays under 1 just above the plasmon, is looked for only where the plasmon lies under 5 eV.", "At 633 nm, by axis, ε is −8.4 + 25i across c and 6.2 + 26i along c. Depending on the polarisation, it reflects 64% across c and 55% along c, a contrast of 9 points.", "The absorption of a small sphere of it in water has no strong, clear peak between 0.5 and 5 eV, but rises to 79 μm² per μm³ by 5 eV. The sphere's plasmon needs ε₁ near −3.5 and a small ε₂.", "From 1.53 eV to 2.79 eV, ε₁ is negative for one polarisation and positive for another, and that is the widest of several such stretches. But to count as hyperbolic it has to be larger in size than ε₂ in both, and no such range is 0.05 eV wide. Within that stretch it comes nearest at 1.87 eV, where ε is −8.4 + 27i across c and 9.2 + 28i along c.", "The remaining notes are on the crystal's structure and ground state.", "Learned potentials relaxed some other structures of this formula and put them higher, and DFT didn't calculate them, so one may still be lower."]}, "run_times": {"this_property": ["r²SCAN+rVV10 single point with independent-particle optics (8 atoms, 294 k-points, 85 empty bands): 18 min on 4 vCPUs (AMD EPYC)."]}}